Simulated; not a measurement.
{"series": "dissociative adsorption, as the crystal changes (reaction: In(CH₃)₃(g) → In(CH₃)₂* + CH₃*; face: (10-10); cover of the other sites: none; site: two top atoms that face each other across a trough)", "what_changes": "the crystal", "about": "These values are gathered from the members' own records, and the series may have further members that aren't given here. A pair of members is compared in the methods that have both. The methods disagree on it if two put it in opposite orders, each by more than any stated margin, and it's otherwise too close to tell if one is within that margin. Signs are counted likewise. A percentage is null where the mean size is within the margin. Agreement between methods doesn't show that they're right.", "quantities": [{"quantity": "the adsorption energy, in eV", "methods_and_checks": ["Plane-wave PAW DFT on slabs in the DFT code, with no zero-point terms. A learned potential proposed the structures, r²SCAN+rVV10 converged them, and any other method is a single point on those. This sort of step missed our check against measurements. Against 3 measured activation energies of hydrides' and HCl's sticking on Si(001) and Ge(001), with zero-point terms added and the lowest of our mechanisms for each, r²SCAN+rVV10 was off by 0.33 eV on average (98% of their mean size), and too low in each. On the same structures the error was 0.26 eV (77%) in HSE06-D3(BJ), 0.21 eV (62%) in rev-vdW-DF2, 0.19 eV (57%) in RPBE. An apparent activation energy of sticking is only a rough measure of the saddle's energy from the gas. RPBE has no dispersion term, so can put a state that dispersion binds, as it does a large adsorbed molecule, far too high. The methods' agreement is therefore also counted without it."], "members": [{"member": "AlN, at two top atoms that face each other across a trough (bare Al and bare N)", "r²SCAN+rVV10": -2.35, "HSE06-D3(BJ)": -2.53, "rev-vdW-DF2": -1.98, "RPBE": -0.79, "ωB97M-V": -2.37}, {"member": "InN, at two top atoms that face each other across a trough (bare In and bare N)", "note": "In its lowest product a fragment is also bonded to a further atom of the surface, and other members may have missed such a form.", "r²SCAN+rVV10": -2.04, "HSE06-D3(BJ)": -2.1, "rev-vdW-DF2": -1.62, "RPBE": -0.46}], "agreement": {"margin": 0.03, "all methods but RPBE": {"on_each_member's_sign": {"agree": 2, "disagree": 0}, "on_each_pair's_order": {"agree": 1, "disagree": 0}}, "all methods": {"on_each_member's_sign": {"agree": 2, "disagree": 0}, "on_each_pair's_order": {"agree": 1, "disagree": 0}}, "HSE06-D3(BJ) against r²SCAN+rVV10": {"on_each_member's_sign": {"agree": 2, "disagree": 0}, "on_each_pair's_order": {"agree": 1, "disagree": 0}, "mean_difference": -0.12, "mean_absolute_difference_as_percent_of_the_mean_size": 5.5, "mean_absolute_difference_in_changes_between_members_as_percent_of_their_mean_size": 38.7}, "rev-vdW-DF2 against r²SCAN+rVV10": {"on_each_member's_sign": {"agree": 2, "disagree": 0}, "on_each_pair's_order": {"agree": 1, "disagree": 0}, "mean_difference": 0.395, "mean_absolute_difference_as_percent_of_the_mean_size": 18.0, "mean_absolute_difference_in_changes_between_members_as_percent_of_their_mean_size": 16.1}, "RPBE against r²SCAN+rVV10": {"on_each_member's_sign": {"agree": 2, "disagree": 0}, "on_each_pair's_order": {"agree": 1, "disagree": 0}, "mean_difference": 1.57, "mean_absolute_difference_as_percent_of_the_mean_size": 71.5, "mean_absolute_difference_in_changes_between_members_as_percent_of_their_mean_size": 6.5}}}, {"quantity": "the reaction energy, in eV", "methods_and_checks": ["Plane-wave PAW DFT on slabs in the DFT code, with no zero-point terms. A learned potential proposed the structures, r²SCAN+rVV10 converged them, and any other method is a single point on those. This sort of step missed our check against measurements. Against 3 measured activation energies of hydrides' and HCl's sticking on Si(001) and Ge(001), with zero-point terms added and the lowest of our mechanisms for each, r²SCAN+rVV10 was off by 0.33 eV on average (98% of their mean size), and too low in each. On the same structures the error was 0.26 eV (77%) in HSE06-D3(BJ), 0.21 eV (62%) in rev-vdW-DF2, 0.19 eV (57%) in RPBE. An apparent activation energy of sticking is only a rough measure of the saddle's energy from the gas. RPBE has no dispersion term, so can put a state that dispersion binds, as it does a large adsorbed molecule, far too high. The methods' agreement is therefore also counted without it."], "members": [{"member": "AlN, at two top atoms that face each other across a trough (bare Al and bare N)", "r²SCAN+rVV10": -2.55, "HSE06-D3(BJ)": -2.73, "rev-vdW-DF2": -2.2, "RPBE": -1.01, "ωB97M-V": -2.6}, {"member": "InN, at two top atoms that face each other across a trough (bare In and bare N)", "note": "In its lowest product a fragment is also bonded to a further atom of the surface, and other members may have missed such a form.", "r²SCAN+rVV10": -2.54, "HSE06-D3(BJ)": -2.59, "rev-vdW-DF2": -2.13, "RPBE": -1.04}], "agreement": {"margin": 0.03, "all methods but RPBE": {"on_each_member's_sign": {"agree": 2, "disagree": 0}, "on_each_pair's_order": {"agree": 0, "disagree": 0, "too_close_to_tell": 1}}, "all methods": {"on_each_member's_sign": {"agree": 2, "disagree": 0}, "on_each_pair's_order": {"agree": 0, "disagree": 0, "too_close_to_tell": 1}}, "HSE06-D3(BJ) against r²SCAN+rVV10": {"on_each_member's_sign": {"agree": 2, "disagree": 0}, "on_each_pair's_order": {"agree": 0, "disagree": 0, "too_close_to_tell": 1}, "mean_difference": -0.115, "mean_absolute_difference_as_percent_of_the_mean_size": 4.5, "mean_absolute_difference_in_changes_between_members_as_percent_of_their_mean_size": null}, "rev-vdW-DF2 against r²SCAN+rVV10": {"on_each_member's_sign": {"agree": 2, "disagree": 0}, "on_each_pair's_order": {"agree": 0, "disagree": 0, "too_close_to_tell": 1}, "mean_difference": 0.38, "mean_absolute_difference_as_percent_of_the_mean_size": 14.9, "mean_absolute_difference_in_changes_between_members_as_percent_of_their_mean_size": null}, "RPBE against r²SCAN+rVV10": {"on_each_member's_sign": {"agree": 2, "disagree": 0}, "on_each_pair's_order": {"agree": 0, "disagree": 0, "too_close_to_tell": 1}, "mean_difference": 1.52, "mean_absolute_difference_as_percent_of_the_mean_size": 59.7, "mean_absolute_difference_in_changes_between_members_as_percent_of_their_mean_size": null}}}]}